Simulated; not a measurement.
{"conductor": "RuAl (CsCl type)", "space_group": "Pm-3m (221)", "shape": "a free-standing (100) film with both faces ending in Al", "atoms_in_the_bare_cut's_repeat": "Al11Ru10", "nominal_thickness_nm_at_r²SCAN's_lattice": 3.13, "series": ["The (100) films of RuAl (CsCl type) with both faces ending in Al", "Conductors' bare films of about 3 nm in thickness"], "about": "The ballistic conductance counts the channels that are open along the current, with the atoms at rest. It's the most that this perfect periodic structure could pass, with ideal contacts, and isn't a resistivity: a real line conducts far less once it's longer than a mean free path, and roughness can scatter its surface's states most.", "method": "Plane-wave PAW DFT in VASP, in r²SCAN, PBEsol, RPBE and PBEsol+SOC, at 450 eV, with the datasets Al and Ru_pv, about 15 Å of vacuum and no dipole correction. The structure is r²SCAN's, and in PBEsol and RPBE it's scaled evenly to that method's own bulk volume, without being relaxed again. PBEsol+SOC adds spin–orbit coupling to PBEsol's converged potential, without further self-consistency. The self-consistent run, which gives the work function, has a Gaussian smearing of 0.06 eV, and k-points that span 60 Å or more. In its fixed potential we took the bands and their slopes at 136 k-points in r²SCAN. Our own script then continued each level linearly across its cell of that mesh, found the chemical potential at 300 K, and averaged the number of open channels over the electrons' energies. The bulk's values are calculated likewise, along the same direction. The nominal thickness is that of a layer that holds the conductor's atoms at the bulk's mean volume for an atom. The excess energy is at 0 K, over as much of the bulk crystal as its atoms make, with the rest as Al metal. That is a lower bound, as the conductor may form a richer compound before it can stand beside that element. 1 fΩ m² is 10⁻¹⁵ Ω m², and one quantum is 77.5 µS.", "structure_found_by": "It's a flat cut through the crystal. It keeps r²SCAN's bulk lattice along its plane, in the shortest repeat. PBEsol relaxed all its atoms, both as cut and from a shaken start with no symmetry. The shaken one ended no lower, to within 7 meV, so r²SCAN then relaxed the other. Longer repeats and other packings weren't searched, so it needn't be the lowest form, and a real film might reconstruct or break up. r²SCAN's relaxation has 0.1 eV of smearing, and k-points that span 40 Å or more. With those it also tried a start with parallel moments and one with mixed signs. No moment of 0.1 μB stayed that lowers the cell by 3 meV, so the final runs start with no spin.", "tests": "Our sums gave free electrons' exact conductance within 1% in one, two and three dimensions, but they can miscount at a node or a small gap, usually upwards, unless the mesh there is very fine. Several metals' bulk conductances are within about 1% of those that a second code, our DFT code, gave by another method, and CoSi's and CuAl2's within 3%. A finer mesh moved most tested bulks' by at most about 1%. In seven films, of Cu, Ru, Mo, NiAl, MoP, CoSi and NbAs, a cutoff of 600 eV, 5 Å more vacuum, denser k-points or a finer mesh for the bands moved r²SCAN's conductance by at most 1.1%, its excess energy by 0.4% and its work function by 0.03 eV (0.7%). ", "lab_check": "The conductance hasn't been checked against measurements. The work functions missed our check, on 24 clean faces of ten elements, in films of 1.5 nm or more, against Derry, Kern and Worth's recommended values (as arXiv:1902.07811 quotes them). On average r²SCAN's were 0.28 eV (5.9%) off, PBEsol's 0.20 eV (4.2%) and RPBE's 0.41 eV (8.7%), mostly too low, where our mark was 5%. Their changes between faces were 38 to 43% off, against a mark of 35%, though about 89% had the right sign.", "results": {"r²SCAN": {"ballistic_conductance_along": {"[010]": {"in_quanta_of_2e2_over_h_per_nm_of_width": 44.0, "per_area_of_the_cross_section_per_fOhm_m2": 1.09, "the_bulk's_per_fOhm_m2": 1.27, "over_the_bulk's": 0.86, "quanta_with_the_chemical_potential_shifted_by_eV": {"-0.2": 51.5, "-0.1": 47.6, "+0.1": 40.0, "+0.2": 35.0}, "conductivity_over_the_bulk's_if_all_states_had_one_lifetime": 0.827}, "[011]": {"in_quanta_of_2e2_over_h_per_nm_of_width": 45.5, "per_area_of_the_cross_section_per_fOhm_m2": 1.13, "the_bulk's_per_fOhm_m2": 1.36, "over_the_bulk's": 0.827, "quanta_with_the_chemical_potential_shifted_by_eV": {"-0.2": 53.6, "-0.1": 49.4, "+0.1": 41.2, "+0.2": 35.6}, "conductivity_over_the_bulk's_if_all_states_had_one_lifetime": 0.827}}, "density_of_states_at_the_chemical_potential_per_eV_and_atom_of_the_conductor": 0.663, "the_bulk's_density_of_states": 0.773, "work_function_eV": 3.17, "excess_energy_eV_per_atom": 0.034, "excess_energy_per_nominal_surface_J_m2": 0.64}, "PBEsol": {"lengths_scaled_by": 0.9978, "ballistic_conductance_along": {"[010]": {"in_quanta_of_2e2_over_h_per_nm_of_width": 44.9, "per_area_of_the_cross_section_per_fOhm_m2": 1.11, "the_bulk's_per_fOhm_m2": 1.28, "over_the_bulk's": 0.87, "quanta_with_the_chemical_potential_shifted_by_eV": {"-0.2": 52.7, "-0.1": 49.1, "+0.1": 39.9, "+0.2": 34.6}, "conductivity_over_the_bulk's_if_all_states_had_one_lifetime": 0.824}, "[011]": {"in_quanta_of_2e2_over_h_per_nm_of_width": 46.2, "per_area_of_the_cross_section_per_fOhm_m2": 1.15, "the_bulk's_per_fOhm_m2": 1.37, "over_the_bulk's": 0.836, "quanta_with_the_chemical_potential_shifted_by_eV": {"-0.2": 54.4, "-0.1": 50.8, "+0.1": 41.0, "+0.2": 35.2}, "conductivity_over_the_bulk's_if_all_states_had_one_lifetime": 0.824}}, "density_of_states_at_the_chemical_potential_per_eV_and_atom_of_the_conductor": 0.711, "the_bulk's_density_of_states": 0.794, "work_function_eV": 3.24, "excess_energy_eV_per_atom": 0.043, "excess_energy_per_nominal_surface_J_m2": 0.82}, "RPBE": {"lengths_scaled_by": 1.0125, "ballistic_conductance_along": {"[010]": {"in_quanta_of_2e2_over_h_per_nm_of_width": 43.9, "per_area_of_the_cross_section_per_fOhm_m2": 1.07, "the_bulk's_per_fOhm_m2": 1.24, "over_the_bulk's": 0.865, "quanta_with_the_chemical_potential_shifted_by_eV": {"-0.2": 52.4, "-0.1": 48.5, "+0.1": 39.0, "+0.2": 33.4}, "conductivity_over_the_bulk's_if_all_states_had_one_lifetime": 0.833}, "[011]": {"in_quanta_of_2e2_over_h_per_nm_of_width": 45.3, "per_area_of_the_cross_section_per_fOhm_m2": 1.11, "the_bulk's_per_fOhm_m2": 1.33, "over_the_bulk's": 0.833, "quanta_with_the_chemical_potential_shifted_by_eV": {"-0.2": 54.2, "-0.1": 50.0, "+0.1": 39.9, "+0.2": 33.7}, "conductivity_over_the_bulk's_if_all_states_had_one_lifetime": 0.833}}, "density_of_states_at_the_chemical_potential_per_eV_and_atom_of_the_conductor": 0.741, "the_bulk's_density_of_states": 0.855, "work_function_eV": 3.13, "excess_energy_eV_per_atom": 0.032, "excess_energy_per_nominal_surface_J_m2": 0.59}, "PBEsol+SOC": {"lengths_scaled_by": 0.9978, "ballistic_conductance_along": {"[010]": {"in_quanta_of_2e2_over_h_per_nm_of_width": 44.6, "per_area_of_the_cross_section_per_fOhm_m2": 1.11, "the_bulk's_per_fOhm_m2": 1.26, "over_the_bulk's": 0.875, "quanta_with_the_chemical_potential_shifted_by_eV": {"-0.2": 52.0, "-0.1": 48.8, "+0.1": 39.6, "+0.2": 35.3}, "conductivity_over_the_bulk's_if_all_states_had_one_lifetime": 0.826}, "[011]": {"in_quanta_of_2e2_over_h_per_nm_of_width": 45.2, "per_area_of_the_cross_section_per_fOhm_m2": 1.12, "the_bulk's_per_fOhm_m2": 1.34, "over_the_bulk's": 0.839, "quanta_with_the_chemical_potential_shifted_by_eV": {"-0.2": 52.8, "-0.1": 49.6, "+0.1": 40.2, "+0.2": 35.5}, "conductivity_over_the_bulk's_if_all_states_had_one_lifetime": 0.826}}, "density_of_states_at_the_chemical_potential_per_eV_and_atom_of_the_conductor": 0.702, "the_bulk's_density_of_states": 0.787}}, "agreement_on_the_conductance_per_area": {"[010]": {"range_across_methods_as_percent_of_their_mean": 4, "it_is": "below the bulk's in every method"}, "[011]": {"range_across_methods_as_percent_of_their_mean": 3, "it_is": "below the bulk's in every method"}}, "inside_the_film": {"about": "In r²SCAN. The shares of the conductance along [010] weigh each state by its projections on the atoms' spheres, which favour d orbitals.", "layers": 21, "spacings_of_the_top_layers_in_the_bulk_and_here_A": [[1.492, 1.227], [1.492, 1.565], [1.492, 1.475]], "percent_of_the_conductance_by_layer_from_the_top": [["Al", 0.3], ["Ru", 4.9], ["Al", 0.3], ["Ru", 10.1], ["Al", 0.4], ["Ru", 11.3], ["Al", 0.4], ["Ru", 10.9], ["Al", 0.4], ["Ru", 10.8], ["Al", 0.4], ["Ru", 10.8], ["Al", 0.4], ["Ru", 10.9], ["Al", 0.4], ["Ru", 11.3], ["Al", 0.4], ["Ru", 10.1], ["Al", 0.3], ["Ru", 4.9], ["Al", 0.3]], "surface_states": {"about": "States with over three quarters of their weight within 5 Å of the outermost atoms. We haven't tested which of them are topological.", "percent_of_the_conductance": 0, "percent_of_the_atoms_that_lie_there": 38}}, "structure_in_r²SCAN": {"repeat_A": [[2.983, 0.0, 0.0], [0.0, 2.983, 0.0]], "currents'_directions": {"[010]": [1.0, 0.0, 0.0], "[011]": [0.707, 0.707, 0.0]}, "atoms_A": [["Al", 1.492, 1.492, 7.699], ["Ru", 2.983, 2.983, 8.926], ["Al", 1.492, 1.492, 10.491], ["Ru", 2.983, 2.983, 11.966], ["Al", 1.492, 1.492, 13.456], ["Ru", 2.983, 2.983, 14.95], ["Al", 1.492, 1.492, 16.441], ["Ru", 2.983, 2.983, 17.931], ["Al", 1.492, 1.492, 19.423], ["Ru", 2.983, 2.983, 20.911], ["Al", 1.492, 1.492, 22.4], ["Ru", 2.983, 2.983, 23.889], ["Al", 1.492, 1.492, 25.377], ["Ru", 2.983, 2.983, 26.869], ["Al", 1.492, 1.492, 28.359], ["Ru", 2.983, 2.983, 29.85], ["Al", 1.492, 1.492, 31.344], ["Ru", 2.983, 2.983, 32.834], ["Al", 1.492, 1.492, 34.309], ["Ru", 2.983, 2.983, 35.874], ["Al", 1.492, 1.492, 37.101]]}, "run_times": ["r²SCAN relaxation of a bulk crystal, in VASP, 3 runs (1 to 2 atoms): 12 to 28 s each on 16 vCPUs (AMD EPYC).", "r²SCAN bands of a bulk crystal, in VASP (2 atoms): 431 s on 16 vCPUs (Intel Xeon).", "PBEsol relaxation of a bulk crystal, in VASP, 4 runs (1 to 2 atoms): 6 to 12 s each on 16 vCPUs (AMD EPYC, Intel Xeon).", "PBEsol bands of a bulk crystal, in VASP (2 atoms): 132 s on 16 vCPUs (Intel Xeon).", "RPBE relaxation of a bulk crystal, in VASP, 4 runs (1 to 2 atoms): 6 to 16 s each on 16 vCPUs (AMD EPYC).", "RPBE bands of a bulk crystal, in VASP (2 atoms): 176 s on 16 vCPUs (Intel Xeon).", "PBEsol bands with spin–orbit coupling of a bulk crystal, in VASP (2 atoms): 924 s on 16 vCPUs (AMD EPYC).", "PBEsol relaxation of a film, in VASP, 2 runs (21 atoms): 800 to 2,536 s each on 16 vCPUs (AMD EPYC, Intel Xeon).", "r²SCAN relaxation of a film, in VASP (21 atoms): 1,816 s on 16 vCPUs (AMD EPYC).", "r²SCAN single point of a film, in VASP, 2 runs (21 atoms): 2,336 to 3,067 s each on 16 vCPUs (AMD EPYC).", "r²SCAN bands of a film, in VASP (21 atoms): 3,410 s on 16 vCPUs (AMD EPYC).", "r²SCAN single point of a bulk crystal, in VASP, 2 runs (1 to 2 atoms): 20 to 62 s each on 16 vCPUs (AMD EPYC, Intel Xeon).", "PBEsol bands of a film, in VASP (21 atoms): 1,191 s on 16 vCPUs (Intel Xeon).", "PBEsol single point of a bulk crystal, in VASP, 2 runs (1 to 2 atoms): 5 to 20 s each on 16 vCPUs (AMD EPYC).", "RPBE bands of a film, in VASP (21 atoms): 1,112 s on 16 vCPUs (Intel Xeon).", "RPBE single point of a bulk crystal, in VASP, 2 runs (1 to 2 atoms): 37 to 64 s each on 16 vCPUs (AMD EPYC).", "PBEsol bands with spin–orbit coupling of a film, in VASP (21 atoms): 8,463 s on 16 vCPUs (AMD EPYC)."]}